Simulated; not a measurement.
{"formula": "K2O2", "space_group": "Cmce", "property": "relaxed structure and ground state", "method": {"name": "optB88-vdW", "program": "VASP 6.6.1", "in_general": "The crystal is relaxed with density functional theory in VASP, a plane-wave PAW code, using optB88-vdW, a nonlocal van der Waals functional, with spin. DFT starts from a learned potential's guess (PET-MAD or PET-OMat) where that lies near the starting structure, and from the starting structure too where the guess goes far. A few collinear magnetic orders are tried wherever a moment survives, and the relaxation keeps the starting symmetry unless such an order lowers it. All this is at 0 K, for perfectly ordered crystals, without zero-point energy, spin–orbit coupling or a Hubbard U. VASP gives the energies, forces and stresses, and our own optimiser moves the atoms and the cell, with the stress corrected for the finite cutoff."}, "notes": ["Its formula, as written here, counts as 2 formula units."], "values": {"volume_Å3_per_atom": 18.8, "density_g_per_cm3": 2.43, "formation_energy_eV_per_atom": -1.303, "band_gap_eV": 2.51, "least_direct_gap_eV": 2.58, "magnetic_order": "none"}, "structure": {"cell": {"a": 6.741, "b": 6.96, "c": 6.413}, "sites": [["K", "8e", 0.25, 0.1589, 0.25], ["O", "8f", 0, 0.0884, 0.5712]], "relaxed_in": "optB88-vdW", "starting_structure": "a measured one from the Crystallography Open Database", "before_relaxation": {"space_group": "Cmce", "cell": {"a": 6.736, "b": 7.001, "c": 6.479}, "sites": [["K", "8e", 0.25, 0.16, 0.25], ["O", "8f", 0, 0.088, 0.566]]}}, "measured": ["Measured at an unlisted temperature: a = 6.736 Å, b = 7.001 Å and c = 6.479 Å (Wyckoff, Crystal Structures, volume 1, 1963; COD 9008989). The relaxed volume is 1.5% smaller. In the measured cell, the relaxed fractional coordinates put every atom within 0.04 Å of its measured place."], "notes_on_the_results": {"notes": ["Relaxed K₂O₂ (its formula unit is taken as KO): space group Cmce, 8 atoms in the primitive cell, 18.80 Å³ per atom, 2.43 g/cm³", "Neighbours: K has 6 O (2 at 2.67, 2 at 2.69 and 2 at 2.71 Å). O has 1 O at 1.53 Å and 6 K (2 at 2.67, 2 at 2.69 and 2 at 2.71 Å). The shortest K–K distance is 3.37 Å.", "Formation energy: −1.303 eV per atom, from bcc K (space group Im-3m) and O₂ molecules.", "Magnetism: no moments survive from a start with parallel spins.", "Band gap (optB88-vdW): 2.51 eV, indirect, from the zone-boundary point k = (0, 1, 0) to a point near k = (0, 0.34, 0). The least direct gap is 2.58 eV, at a point near k = (0, 0.34, 0). Here k is in the reciprocal axes of the conventional cell."]}, "run_times": {"this_calculation": ["VASP, optB88-vdW single point, 2 runs (8 atoms): 36 s (32 k-points, spin-polarised, light settings) and 43 s (144 k-points) on 16 vCPUs.", "The learned potential PET-OMat, finite-difference Hessian to precondition DFT's relaxation (8 atoms): 8 s on 4 vCPUs (AMD EPYC).", "VASP, optB88-vdW relaxation (8 atoms, 32 k-points, 3 steps): 63 s on 16 vCPUs (AMD EPYC).", "VASP, optB88-vdW single point with band energies (8 atoms, 72 k-points, bands at 104 k-points): 76 s on 16 vCPUs (AMD EPYC).", "Together these used 59 vCPU-minutes."]}}